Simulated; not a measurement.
{"formula": "SrSbO3", "space_group": "P2_1/c", "property": "relaxed structure and formation energy", "method": {"name": "r²SCAN", "program": "dft", "known_error": "On oxides and halides in our tests, it missed measured formation enthalpies by 0.07 eV per atom and volumes by 1% on average. Its competing phases and elements may have used any of our builds. Put on one zero, their energies agreed within 0.13 meV per atom in nine of ten, but about one magnetic run in fifty ended in another state."}, "notes": ["A learned potential took the relaxation's first steps, and DFT finished it. No distortion of lower symmetry was looked for, except any that an order of spins or orbitals brings, so the crystal may be unstable against one.", "The values with spin–orbit coupling rest on a further run, with no atom moved. All the others leave it out.", "The hull is built from a list of measured and predicted phases of these elements, in the same method. Most of those were relaxed by a learned potential and then loosely by DFT, which in a few left the potential's cell as it was.", "A label such as Sb1 counts that element's sites, in the structure's order.", "The formation energy is relative to fcc Sr (ferromagnetic in r²SCAN, unlike the real metal; the moments lower that metal by about 8 meV per Sr atom), rhombohedral Sb and O₂ molecules.", "The gap in r²SCAN is typically 20 to 30% too narrow, by our tests."], "values": {"formation_energy_eV_per_atom": -2.196, "energy_above_hull_meV_per_atom": 128, "cohesive_energy_eV_per_atom": 4.77, "band_gap_eV": 1.47, "gap_is_direct": false, "least_direct_gap_eV": 2.24, "density_g_per_cm3": 5.97, "volume_Å3_per_atom": 14.31, "magnetic_order": "none", "formation_energy_with_spin_orbit_eV_per_atom": -2.187, "band_gap_with_spin_orbit_eV": 1.44, "least_direct_gap_with_spin_orbit_eV": 2.21, "dimensions_of_bonding": 3, "is_polar": false, "nearest_neighbours_Å": {"Sb–O": 2.01, "Sr–O": 2.51}, "neighbours": {"Sr": "8 O at 2.51 to 2.94 Å [2 more O at 3.38 to 3.41 Å]", "Sb1": "6 O at 2.01 Å [SbO₆ octahedron]", "Sb2": "6 O (4 at 2.26 and 2 at 2.28 Å) [SbO₆ octahedron]", "O1": "2 Sb at 2.01 and 2.28 Å (151° apart) and 3 Sr (1 at 2.53, 1 at 2.79 and 1 at 2.93 Å)", "O2": "2 Sb at 2.01 and 2.26 Å (154° apart) and 3 Sr (1 at 2.54, 1 at 2.79 and 1 at 2.94 Å)", "O3": "2 Sb at 2.01 and 2.26 Å (152° apart) and 2 Sr at 2.51 and 2.62 Å"}, "shortest_distances_of_other_pairs_Å": {"Sr–Sb": 3.42}, "lowest_mixture_of_other_formulas": [{"formula": "Sr2Sb2O7", "space_group": "Imma", "share_of_atoms": 0.55, "formation_energy_eV_per_atom": -2.335, "structure_is_from": "the Materials Project"}, {"formula": "Sr2Sb2O5", "space_group": "Pnma", "share_of_atoms": 0.45, "formation_energy_eV_per_atom": -2.311, "structure_is_by_analogy": true}], "energy_above_that_mixture_meV_per_atom": 128}, "structure": {"cell": {"a": 5.834, "b": 5.922, "c": 10.116, "beta": 125.02}, "sites": [["Sr", "4e", 0.2402, 0.0406, 0.7499], ["Sb", "2a", 0, 0, 0], ["Sb", "2d", 0.5, 0, 0.5], ["O", "4e", 0.1436, 0.2249, 0.4526], ["O", "4e", 0.2321, 0.6957, 0.4571], ["O", "4e", 0.3188, 0.0269, 0.2338]], "relaxed_in": "r²SCAN", "before_relaxation": {"source": "a guess, made by putting other elements into another crystal's structure, and relaxing or resizing it with learned potentials", "space_group": "P2_1/c", "cell": {"a": 5.801, "b": 5.948, "c": 10.099, "beta": 124.98}, "sites": [["Sr", "4e", 0.2409, 0.0408, 0.7506], ["Sb", "2a", 0, 0, 0], ["Sb", "2d", 0.5, 0, 0.5], ["O", "4e", 0.1452, 0.2246, 0.4534], ["O", "4e", 0.2374, 0.6949, 0.4595], ["O", "4e", 0.3172, 0.0279, 0.2351]]}}, "notes_on_the_results": {"notes": ["Through its 8 O, Sr shares faces with 2 Sb, edges with 4 Sr and 4 Sb, and corners with 6 Sr and 2 Sb. Through its 6 O, each Sb shares faces with 2 Sr, edges with 4 Sr, and corners with 2 Sr and 6 Sb (Sb–O–Sb 151 to 154°).", "Learned potentials relaxed some other structures of this formula and put them higher, and DFT didn't calculate them. The nearest is in space group Pm-3m, and is estimated to lie about 75 meV per atom higher.", "The relaxed crystal is itself among the listed phases, one built by analogy with a form of SrBiO₃.", "No moments survive from a start with parallel spins.", "The band gap is indirect, from the zone-boundary point k = (0.5, 0.5, −0.5) to the zone-boundary point k = (0.5, 0, 0). The least direct gap lies at the zone-boundary point k = (0.5, 0, 0). Here k is in the reciprocal axes of the conventional cell."]}, "run_times": {"relaxation_and_ground_state": ["The learned potential PET-MAD, first guess at the structure, which DFT may not use (20 atoms): 11 s on 4 vCPUs (AMD EPYC).", "r²SCAN single point, 2 runs (20 atoms): 9 s (24 k-points) and 22 s (36 k-points, spin-polarised) on 4 vCPUs (AMD EPYC).", "r²SCAN relaxation, 2 runs (20 atoms): 9 s (36 k-points, 7 steps) and 15 s (150 k-points, 2 steps) on 16 vCPUs (AMD EPYC).", "r²SCAN single point with band energies, 2 runs (20 atoms, 36 k-points): 9 s (bands at 61 k-points) and 14 s (bands at 98 k-points) on 16 vCPUs (AMD EPYC).", "r²SCAN single point with band energies, 2 runs (20 atoms, 36 k-points): 12 s (bands at 10 k-points) and 12 s (bands at 6 k-points) on 4 vCPUs (AMD EPYC).", "r²SCAN+SOC single point with band energies (20 atoms, 24 k-points, bands at 13 k-points): 15 s on 16 vCPUs (AMD EPYC).", "Together these used 21 vCPU-minutes."]}}